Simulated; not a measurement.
{"formula": "BaLaRh2In4", "space_group": "Amm2", "property": "electric field gradients and quadrupole couplings", "method": {"name": "r²SCAN", "program": "dft", "known_error": "In our tests on 74 crystals, 83 quadrupole couplings of various elements lay typically 10% from the measured ones, and within 25% four times in five, though small ones can be far off."}, "notes": ["The gradients are for atoms at rest. Vzz is the tensor's principal value of largest size. A coupling is the size of eQVzz/h, for the isotope's tabulated quadrupole moment Q (Stone, IAEA, INDC(NDS)-0833, 2021). A site's number counts its element's sites in the structure's order.", "Spin–orbit coupling is left out, which can move the gradients at and beside In. In our tests it moved some heavy elements' by next to nothing, and Bi's in Bi₂Se₃ by over half."], "caution": "Some of these results are doubtful; see the notes after them.", "structure": {"cell": {"a": 8.033, "b": 4.581, "c": 10.572}, "sites": [["Ba", "2a", 0, 0, 0], ["La", "2b", 0.5, 0, 0.1089], ["Rh", "2a", 0, 0, 0.2661], ["Rh", "2b", 0.5, 0, 0.8589], ["In", "4c", 0.2018, 0, 0.7142], ["In", "4c", 0.3042, 0, 0.3989]], "relaxed_in": "r²SCAN", "starting_structure": "a calculated one from the Open Quantum Materials Database"}, "values": {"sites": {"Ba": {"Vzz_1e21_V_per_m2": -4.64, "asymmetry": 0.89, "isotope": "137Ba", "quadrupole_coupling_size_MHz": 26.5, "highest_NQR_line_MHz": 14.9}, "La": {"Vzz_1e21_V_per_m2": 6.35, "asymmetry": 0.4, "isotope": "139La", "quadrupole_coupling_size_MHz": 31.6, "highest_NQR_line_MHz": 6.67}, "Rh1": {"Vzz_1e21_V_per_m2": 11.1, "asymmetry": 0.02}, "Rh2": {"Vzz_1e21_V_per_m2": 17.4, "asymmetry": 0.09}, "In1": {"Vzz_1e21_V_per_m2": 8.02, "asymmetry": 0.09, "Vzz_axis": "along c", "isotope": "115In", "quadrupole_coupling_size_MHz": 150, "highest_NQR_line_MHz": 24.9}, "In2": {"Vzz_1e21_V_per_m2": 9.22, "asymmetry": 0.25, "Vzz_axis": "at 72° to its shortest bond (to Rh)", "isotope": "115In", "quadrupole_coupling_size_MHz": 172, "highest_NQR_line_MHz": 28.5}}}, "ground_state": {"method": "r²SCAN", "program": "dft", "energy_above_hull_meV_per_atom": 33, "magnetic_order": "none"}, "notes_on_the_results": {"notes": ["By Löwdin's projections, In1's p orbital along the axis of Vzz holds 0.66 electrons, and the two across it 0.71 each on average; In2's p orbital along the axis of Vzz holds 0.67 electrons, and the two across it 0.71 each on average. These counts move charge from anions to cations, so they compare only between sites with like neighbours, and to about 0.03 electron. In our tests an imbalance of under 0.2 electron followed the gradient poorly.", "At Ba, La, Rh1 and Rh2, a coarser mesh of k-points may change the gradient by up to a quarter, or by 0.04 × 10²¹ V/m² where it is small.", "Where the asymmetry is near 1, Vzz's sign and axis say little."]}, "run_times": {"this_property": ["r²SCAN single point with electric field gradients, 2 runs (8 atoms): 18 s (960 k-points) and 33 s (1,920 k-points) on 16 vCPUs (AMD EPYC).", "r²SCAN single point (8 atoms, 480 k-points): 55 s on 4 vCPUs (AMD EPYC).", "Together these used 17 vCPU-minutes."]}}